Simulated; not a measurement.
{"formula": "La2Co2O3Se2", "space_group": "I4/mmm", "property": "altermagnetism and spin splitting", "method": {"name": "r²SCAN", "program": "dft", "known_error": "Its classing of a given order agreed with a second analysis for all 137 antiferromagnets in our tests, so it is as sure as the calculated order and structure."}, "notes": ["These values belong to the calculated collinear order, which may well not be the real one, and another order would have others.", "In the calculated order, spins are opposed in half of the Co–Co pairs at 2.87 Å and in half at 4.06 Å. The real crystal's pattern can be another.", "The remaining notes are on the crystal's structure and ground state.", "r²SCAN can choose the wrong magnetic order, or give one to a crystal that really has none.", "r²SCAN puts the magnetic metals Cr, Fe and Co too low in energy beside many of their compounds, so this crystal's energy above the hull may be too high."], "caution": "The crystal's structure or ground state is in some doubt; see the notes after the results.", "values": {"is_altermagnet": false, "largest_spin_moment_within_a_sphere_μB": 2.38, "best_other_order_less_best_altermagnet_meV_per_magnetic_atom": -42}, "measured": ["Measured: ordered moment 3.5 μB (for Co, at 10 K, by neutron diffraction, on a powder)."], "structure": {"cell": {"a": 4.062, "c": 18.537}, "sites": [["La", "4e", 0, 0, 0.1834], ["Co", "4c", 0, 0.5, 0], ["O", "2a", 0, 0, 0], ["O", "4d", 0, 0.5, 0.25], ["Se", "4e", 0, 0, 0.4063]], "relaxed_in": "r²SCAN", "starting_structure": "a measured one from the Crystallography Open Database"}, "ground_state": {"method": "r²SCAN", "program": "dft", "energy_above_hull_meV_per_atom": 33, "magnetic_order": "antiferromagnetic"}, "notes_on_the_results": {"notes": ["It isn't an altermagnet, since a translation takes one spin's atoms to the other's, which makes the two spins' bands the same at every k-point. Of the orders that were searched, the best altermagnet lies 42 meV per Co higher.", "The remaining notes are on the crystal's structure and ground state.", "In its magnetic order, a distortion shifts atoms by up to 0.02 Å, which is averaged out in the structure that is given.", "Without a U, the gap in r²SCAN of a compound with moments on an open d shell can be several times too narrow."]}}